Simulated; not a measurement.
{"formula": "BP", "crystal": "BP", "space_group": "F-43m", "property": "how much a point defect lowers the lattice thermal conductivity", "of": {"defect": "C on B's site", "site": "4a (0, 0, 0)", "charge": 0, "unpaired_electrons": 1, "guest's_distance_from_that_site_in_r²SCAN_Å": 0.0, "masses_amu": {"C": 12.0, "B": 10.8}, "1e20_per_cm3_as_percent_of_the_atoms": 0.12}, "series": ["Defects on B's site in BP, at a charge of 0, as scatterers of heat", "C on B's site in BP, at each charge, as a scatterer of heat", "C on B's site in different crystals, at a charge of 0, as a scatterer of heat"], "method": {"programs": "VASP 6.6.1 for the forces, phono3py 4.13 for three-phonon scattering and the Boltzmann equation, FourPhonon 1.3 for four-phonon scattering, and our own scripts for the sum over the three lowest branches, isotope scattering (by Tamura's formula), relaxations, force constants and T-matrix", "steps": ["The defect's spin and starting structure were taken from a separate search of ours in VASP, among several structures.", "It was relaxed in r²SCAN in supercells of 64 and 216 sites, and from r²SCAN's structure in HSE06 and in PBEsol in 64, each at that method's own lattice constants, with its spin held. Since one k-point can distort a defect in the small supercell, r²SCAN relaxed it there with 4 symmetric ones, and the force that one alone then leaves was taken out of the other two methods' relaxations. Its distances and stretching constants are given for the large supercell in r²SCAN, and for the small one in the other two. ", "In each of those, force constants were calculated for the guest and its first neighbours, and for any far-moved or spin-bearing atoms and their neighbours, by moves of ±0.02 Å, with symmetry used for equivalent atoms. In r²SCAN's small supercell that was done for the nearest 17 atoms, out to about the second neighbours, and every method takes the outer ones' part from there. HSE06 and PBEsol take the change from the small supercell to the large one from r²SCAN. Further out, to about 9 Å, the change in the force constants comes from the defect's strain and the pure crystal's third-order constants.", "Each phonon's rate of scattering is the T-matrix's, which holds to all orders for one defect in an endless crystal (after Mingo and others, 2010). It's averaged over the defect's orientations, multiplied by the concentration, and added to the phonon's other rates. A rate that is given for a frequency is a weighted mean over the phonons within about 12% of it, each scaled to it as the fourth power (or within about 20% and as the square, for the pure crystal's). So near a sharp resonance it can be far from the rate at that very frequency. Mass and bonds interfere, so their separate parts don't add up to the whole. A resonance here is a frequency at which one scattering channel's phase shift rises through an odd multiple of π/2, where that channel scatters as strongly as it can. It may be sharp or very broad, and is counted only if the shift goes on by at least 0.1π before it falls back. The shifts are found with the crystal's spectrum smoothed over about 0.2% of its highest frequency, so a resonance that needs a sharper feature of that spectrum, such as a flat band's edge, isn't counted. In 200 tests on coarser grids of frequencies and wavevectors, 96% gave the same result within 3%. In the others the lowest resonance moved by up to 60%, or was found on only one grid.", "The pure crystal was relaxed in each method, at 0 K and with no thermal expansion. HSE06's was relaxed in r²SCAN with the hybrid's change in the forces and stress added, as found in a supercell of 64 atoms.", "Its harmonic force constants come from moving each atom by ±0.02 Å, in r²SCAN in a supercell of 216 atoms. HSE06's and PBEsol's are those, plus the method's own difference from r²SCAN in 64 atoms. Each supercell has one k-point, away from Γ, and a cutoff of 420 eV. The dipoles' long-range part has VASP's Born charges in PBEsol, and the electronic permittivity in r²SCAN from our DFT code.", "Its third- and fourth-order constants were fitted to the forces in small, randomly shaken supercells, in r²SCAN and in PBEsol. HSE06 has no fit of its own. It takes r²SCAN's, with the third order multiplied by 1.04, the ratio of the two methods' cubic forces in one shaken supercell.", "The conductivity is the lattice's alone, with three-phonon, four-phonon and natural isotope scattering, and is a mean over directions unless one is named. Relaxation times were summed over a mesh of 29,791 wavevectors, except in the three lowest branches, which our own script summed over 6,000 distinct ones that crowd towards Γ. There the three- and four-phonon rates are interpolated, with the three-phonon ones near Γ calculated on meshes two and four times as fine. For longer waves than were calculated, both are taken to fall as the square of the frequency. What the full solution of the Boltzmann equation adds to the relaxation times' result was taken from a mesh of 9,261 wavevectors, and the tunnelling between branches was added."], "known_error": "This method missed our pass mark against measurements at 300 K. For 11 impurities that give few free carriers, r²SCAN's added thermal resistivity is typically off by a factor of 1.6, either way, where the mark was 1.5. The worst three are off by 2.5 to 3, and the conductivity itself typically by 22%. Of 21 pairs of their samples that differ clearly, 15 are in the right order. A twelfth impurity gave no result. The change in the force constants is cut off beyond the nearest atoms, in every method alike. Against r²SCAN's own forces for a frozen sound wave, on ten dopants, that put the bonds' part of the scattering off by about 10% in the middle of the acoustic band, and by a typical factor of 1.5 (2.7 at worst) at the lowest frequencies tested, either way. Against published calculations of 12 defects, r²SCAN's added resistivity is within 40% for nine. For three shallow dopants it's about two to four times smaller than theirs, which we haven't explained."}, "results": {"r²SCAN": {"mean_conductivity_at_300_K_W_per_m_K": {"pure": 452, "1e17 per cm³": 451, "1e18 per cm³": 451, "1e19 per cm³": 443, "1e20 per cm³": 386, "1e21 per cm³": 210}, "defects_per_cm3_that_lower_it_by": {"a tenth": 6.4e+19, "half": 8.3e+20}, "with_1e20_defects_per_cm3": {"fall_at_300_K_percent": 14, "added_thermal_resistivity_at_300_K_m_K_per_kW": 0.37, "conductivity_at_300_K_with_part_of_the_scattering_W_per_m_K": {"the change of mass alone": 451, "the change of the bonds alone": 387}, "other_conductivities_W_per_m_K": {"at 200 K": {"pure": 903, "with_defects": 697}, "at 400 K": {"pure": 297, "with_defects": 266}, "at 600 K": {"pure": 177, "with_defects": 166}, "with boundaries that limit free paths to 20 nm, at 300 K": {"pure": 34.1, "with_defects": 32.7}, "with boundaries that limit free paths to 100 nm, at 300 K": {"pure": 105, "with_defects": 95.2}, "with boundaries that limit free paths to 1000 nm, at 300 K": {"pure": 272, "with_defects": 232}}, "below_which_half_of_the_heat_is_carried_by_relaxation_times_at_300_K": {"frequency_THz": {"pure": 5.7}, "free_path_nm": {"pure": 540}}, "mean_scattering_rates_of_phonons_at_300_K_per_ns": {"1.5 THz": {"by_their_mass_alone": 5.1e-05, "in_the_pure_crystal": 2.3}, "2 THz": {"by_their_mass_alone": 0.00016, "in_the_pure_crystal": 4.8}, "3 THz": {"by_their_mass_alone": 0.00088}, "4 THz": {"by_their_mass_alone": 0.003, "in_the_pure_crystal": 6.8}, "6 THz": {"by_their_mass_alone": 0.022, "in_the_pure_crystal": 15}, "8 THz": {"by_their_mass_alone": 0.097, "in_the_pure_crystal": 36}}}, "lowest_resonance": "none up to 12 THz, below which over 90% of the pure crystal's heat is carried", "the_guest's_neighbours": [{"to": "4 P", "distance_Å": 1.94, "stretching_constant_eV_per_Å2": 5.3}], "B's_neighbours_in_the_pure_crystal": [{"to": "4 P", "distance_Å": 1.96, "stretching_constant_eV_per_Å2": 9.3}], "principal_stiffnesses_against_moving_that_atom_alone_eV_per_Å2": {"C": [17.3, 17.3, 17.3], "B in the pure crystal": [19.9, 19.9, 19.9]}}, "HSE06": {"mean_conductivity_at_300_K_W_per_m_K": {"pure": 513, "1e17 per cm³": 513, "1e18 per cm³": 512, "1e19 per cm³": 503, "1e20 per cm³": 435, "1e21 per cm³": 233}, "defects_per_cm3_that_lower_it_by": {"a tenth": 6e+19, "half": 7.8e+20}, "with_1e20_defects_per_cm3": {"fall_at_300_K_percent": 15, "added_thermal_resistivity_at_300_K_m_K_per_kW": 0.35, "conductivity_at_300_K_with_part_of_the_scattering_W_per_m_K": {"the change of mass alone": 512, "the change of the bonds alone": 436}, "other_conductivities_W_per_m_K": {"at 200 K": {"pure": 1010, "with_defects": 776}, "at 400 K": {"pure": 339, "with_defects": 301}, "at 600 K": {"pure": 202, "with_defects": 187}, "with boundaries that limit free paths to 20 nm, at 300 K": {"pure": 35.3, "with_defects": 34.1}, "with boundaries that limit free paths to 100 nm, at 300 K": {"pure": 112, "with_defects": 103}, "with boundaries that limit free paths to 1000 nm, at 300 K": {"pure": 305, "with_defects": 261}}, "below_which_half_of_the_heat_is_carried_by_relaxation_times_at_300_K": {"frequency_THz": {"pure": 5.9}, "free_path_nm": {"pure": 550}}, "mean_scattering_rates_of_phonons_at_300_K_per_ns": {"1.5 THz": {"by_their_mass_alone": 5e-05, "in_the_pure_crystal": 2.2}, "2 THz": {"by_their_mass_alone": 0.00016, "in_the_pure_crystal": 4.2}, "3 THz": {"by_their_mass_alone": 0.00086, "in_the_pure_crystal": 6.2}, "4 THz": {"by_their_mass_alone": 0.0029, "in_the_pure_crystal": 6.6}, "6 THz": {"by_their_mass_alone": 0.022, "in_the_pure_crystal": 12}, "8 THz": {"by_their_mass_alone": 0.096, "in_the_pure_crystal": 32}}}, "lowest_resonance": "none up to 12 THz, below which over 90% of the pure crystal's heat is carried", "the_guest's_neighbours": [{"to": "4 P", "distance_Å": 1.93, "stretching_constant_eV_per_Å2": 6.1}], "B's_neighbours_in_the_pure_crystal": [{"to": "4 P", "distance_Å": 1.96, "stretching_constant_eV_per_Å2": 10.1}], "principal_stiffnesses_against_moving_that_atom_alone_eV_per_Å2": {"C": [19.3, 19.3, 19.3], "B in the pure crystal": [21.0, 21.0, 21.0]}}, "PBEsol": {"mean_conductivity_at_300_K_W_per_m_K": {"pure": 475, "1e17 per cm³": 475, "1e18 per cm³": 474, "1e19 per cm³": 468, "1e20 per cm³": 420, "1e21 per cm³": 248}, "defects_per_cm3_that_lower_it_by": {"a tenth": 8.3e+19, "half": "over 1e21"}, "with_1e20_defects_per_cm3": {"fall_at_300_K_percent": 12, "added_thermal_resistivity_at_300_K_m_K_per_kW": 0.28, "conductivity_at_300_K_with_part_of_the_scattering_W_per_m_K": {"the change of mass alone": 474, "the change of the bonds alone": 420}, "other_conductivities_W_per_m_K": {"at 200 K": {"pure": 938, "with_defects": 767}, "at 400 K": {"pure": 314, "with_defects": 287}, "at 600 K": {"pure": 187, "with_defects": 177}, "with boundaries that limit free paths to 20 nm, at 300 K": {"pure": 33.5, "with_defects": 32.6}, "with boundaries that limit free paths to 100 nm, at 300 K": {"pure": 104, "with_defects": 97.7}, "with boundaries that limit free paths to 1000 nm, at 300 K": {"pure": 280, "with_defects": 248}}, "below_which_half_of_the_heat_is_carried_by_relaxation_times_at_300_K": {"frequency_THz": {"pure": 5.5}, "free_path_nm": {"pure": 600}}, "mean_scattering_rates_of_phonons_at_300_K_per_ns": {"1.5 THz": {"by_their_mass_alone": 5.7e-05, "in_the_pure_crystal": 2.5}, "2 THz": {"by_their_mass_alone": 0.00018, "in_the_pure_crystal": 4.5}, "3 THz": {"by_their_mass_alone": 0.00098, "in_the_pure_crystal": 5.9}, "4 THz": {"by_their_mass_alone": 0.0034, "in_the_pure_crystal": 6.4}, "6 THz": {"in_the_pure_crystal": 13}, "8 THz": {"by_their_mass_alone": 0.1, "in_the_pure_crystal": 41}}}, "lowest_resonance": "none up to 12 THz, below which over 90% of the pure crystal's heat is carried", "the_guest's_neighbours": [{"to": "4 P", "distance_Å": 1.94, "stretching_constant_eV_per_Å2": 5.7}], "B's_neighbours_in_the_pure_crystal": [{"to": "4 P", "distance_Å": 1.96, "stretching_constant_eV_per_Å2": 9.5}], "principal_stiffnesses_against_moving_that_atom_alone_eV_per_Å2": {"C": [17.6, 17.6, 17.6], "B in the pure crystal": [19.6, 19.6, 19.6]}}}, "structure": {"host": {"cell_in_Å": {"r²SCAN": {"a": 4.532}, "HSE06": {"a": 4.516}, "PBEsol": {"a": 4.521}}, "sites_in_r²SCAN": [["B", "4a", 0.0, 0.0, 0.0], ["P", "4c", 0.25, 0.25, 0.25]], "starting_structure": "a measured one from the Crystallography Open Database"}, "the_guest's_place_in_r²SCAN_as_fractions_of_the_cell": [0.0, 0.0, 0.0], "nearby_atoms_in_r²SCAN_in_Å_from_the_guest_with_x_along_a_and_y_in_the_plane_of_a_and_b": [["C", 0.0, 0.0, 0.0], ["P", -1.12, -1.12, 1.12], ["P", 1.12, 1.12, 1.12], ["P", -1.12, 1.12, -1.12], ["P", 1.12, -1.12, -1.12], ["B", -2.25, -2.25, -0.01], ["B", 0.01, -2.25, 2.25], ["B", -2.25, 0.01, 2.25], ["B", 2.25, 2.25, -0.01], ["B", -2.25, -0.01, -2.25], ["B", 0.01, 2.25, -2.25], ["B", 2.25, -0.01, 2.25], ["B", 2.25, -2.25, 0.01], ["B", -0.01, -2.25, -2.25], ["B", 2.25, 0.01, -2.25], ["B", -2.25, 2.25, 0.01], ["B", -0.01, 2.25, 2.25]]}, "notes": {"on all the methods": ["These values are for this defect alone, spread at random, with no clusters or precipitates. The higher concentrations may be far more than the crystal can dissolve.", "Scattering by the defect's spin, or by its hopping between equivalent distortions, is left out.", "Spin–orbit coupling is left out.", "In r²SCAN, the added resistivity at 1e20 per cm³ changes by 0.1% without the finest mesh of wavevectors, by relaxation times, and by 10% if the second neighbours' own force constants come from the strain alone.", "In the small supercell, one k-point leaves a force of up to 0.21 eV/Å in r²SCAN on the structure that was relaxed with several. So the defect feels its periodic images strongly there, and the other methods' differences from r²SCAN are less sure.", "The pure crystal's own force constants and scattering rates were calculated once beforehand, in 77 core-hours, which the runs below leave out."], "on r²SCAN": ["Its highest filled level lies only 0.23 eV below the lowest empty one of that spin. The force constants are sensitive to that gap, and phonons may also scatter by exciting the electrons, which is left out."], "on PBEsol": ["Its highest filled level lies only 0.28 eV below the lowest empty one of that spin. The force constants are sensitive to that gap, and phonons may also scatter by exciting the electrons, which is left out."]}, "run_times": ["r²SCAN relaxation in VASP, 2 runs (64 to 216 atoms): 425 to 1,003 s each on 32 vCPUs (AMD EPYC).", "r²SCAN relaxation in VASP (64 atoms): 72 s on 16 vCPUs (Intel Xeon).", "r²SCAN force constants in VASP (64 atoms): 462 s on 16 vCPUs (AMD EPYC).", "the change in the force constants, and the supercell's stability, 4 runs: 1 to 2 s each on 4 vCPUs (AMD EPYC, Intel Xeon).", "r²SCAN force constants in VASP, 2 runs (216 atoms): 1,081 to 1,512 s each on 32 vCPUs (AMD EPYC).", "the T-matrix, and the Boltzmann equation in phono3py, 3 runs: 281 to 297 s each on 16 vCPUs (Intel Xeon).", "the scattering's phase shifts, for any resonances, 3 runs: 61 to 89 s each on 16 vCPUs (AMD EPYC).", "HSE06 relaxation in VASP (64 atoms): 251 s on 16 vCPUs (Intel Xeon).", "HSE06 single point, with the orbitals' phases, in VASP (64 atoms): 180 s on 16 vCPUs (Intel Xeon).", "HSE06 force constants in VASP (64 atoms): 1,196 s on 16 vCPUs (AMD EPYC).", "PBEsol relaxation in VASP (64 atoms): 53 s on 16 vCPUs (Intel Xeon).", "PBEsol force constants in VASP (64 atoms): 213 s on 16 vCPUs (AMD EPYC)."]}